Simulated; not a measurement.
{"material": "amorphous Ta₂O₅", "defect": "interstitial Au", "method": "These results are calculated by density functional theory, in the hybrid HSE06 unless a key names another functional. The film is modelled by 6 periodic cells, with no surface, which were chosen from 8 for a low energy and a wide gap. First the learned potential PET-MAD-S 1.6 quenched them from the melt at about 70 K/ps, with springs to keep hot anions from pairing. r²SCAN then aged each by keeping whichever of over 100 local disturbances lowered it, and r²SCAN+rVV10 relaxed it to zero stress. Plain r²SCAN then relaxed its atoms once more. Each site is a random hollow of a cell. The film only relaxes about the defect, and isn't melted or annealed with it, so an impurity that was there during growth may be bonded otherwise. The search can move the defect by a bond or more, and to another place at each charge. Our plane-wave PAW DFT code relaxed each charge at fixed volume and spin, first in r²SCAN (500 eV) from distorted starts and from the neighbouring charges' structures, and then in HSE06 (450 eV) from the best of those, at Γ. Spin–orbit coupling and zero-point motion are left out. Charged cells have Kumagai and Oba's correction, and vertical levels that of Gake et al., both in our own code, with the film's dielectric constants from perturbation theory in r²SCAN, at Γ in one to three of its cells.", "known_error": "In our tests, mostly on vacancies, H and main-group guests in oxides and nitrides, a site's thermodynamic level in HSE06 moved by 0.05 eV in VASP at the same structures (root mean square), by 0.2 in a cell four times as large, and by 0.2 with 60% more starts, which moved a mean of six sites by 0.1. Most hardly moved, and a few by 1 eV or more. Those starts moved HSE06's vertical levels by 0.4 eV, and formation energies in both HSE06 and r²SCAN by 0.2, apart from two sites in Si₃N₄. Where we compared them, HSE06's gaps of such cells lay from about 1.5 eV under measured ones (SiO₂ and AlN) to about 1 over (Nb₂O₅), so whether a level near an edge is in a real film's gap isn't settled.", "check_against_measurements": "In HSE06, eleven vertical levels in amorphous oxides were 0.9 eV from measured absorption, photoemission and detrapping energies (root mean square), which misses our bar of 0.6, though an absorption also has the attraction that these leave out. The error in a change was 1.2 eV, against 2.1 for predicting none. HSE06's thermodynamic levels in two silicate glasses failed against redox potentials in melts: under 80% of pairs were in order, and changes were worse than predicting none. A melt compensates each charge and these cells don't, and the errors follow the defect's charge, by about 1 eV for each unit.", "definitions": "A level is the Fermi level at which two relaxed charges are equal in energy, whatever barrier lies between them. A vertical level keeps the atoms of its first charge, and has no attraction between electron and hole. Each method's edges are its own highest filled and lowest empty levels of the same cell with nothing added. They can be tail states, and they and the film's own traps can lie on the miscoordinated atoms that a fast quench leaves. U is the level at which a charge gains an electron less that at which it loses one. It is given only at sites where every carrier is on or beside the defect, and the spin on the Au changes in both steps with no bond between anions made or broken, so its mean needn't be the difference of the mean levels. A carrier counts as spread if under about half of it lies in a sphere of 15 atoms' volume. So small a cell can't hold a shallow, hydrogen-like state. A state with no unpaired electron is spin-restricted. Each method has its own state of each charge, which is the lowest that it found, except that one with a spread carrier has to be 0.7 eV lower to count, and one with a carrier trapped elsewhere 0.5 eV. Charges that weren't tried can be lower, as the film itself can trap further carriers. A bond is any contact within 0.45 Å of the covalent radii's sum that no third atom bridges at over 80°. Formation energies have the Fermi level at the method's own valence edge, and exchange atoms with fcc Au. They leave out what the glass itself gained, where undoing the defect shows a gain. If the Au held all the change, its formal valence would be the charge. An atom's spin or share is that in its Voronoi cell.", "charges_tried": ["+3", "+2", "+1", "0", "−1"], "site": "2 of 6", "place_angstrom": [1.64, 8.54, 8.18], "the_host_cells_atoms_by_number_of_bonds_in_r2scan": {"O": {"2": 39, "3": 36}, "Ta": {"5": 3, "6": 19, "7": 7, "8": 1}}, "structure_before_relaxing_made_from_the_r2scan_host": {"lattice_angstrom": [[10.972, 0.326, 0.178], [0.326, 10.692, 0.306], [0.178, 0.302, 11.403]], "positions_angstrom": {"O1": [9.12, 1.11, 5.41], "O2": [6.64, 9.66, 9.04], "O3": [6.94, 6.23, 7.43], "O4": [2.41, 11.3, 6.2], "O5": [-0.69, 6.85, 5.86], "O6": [0.71, 10.57, 8.87], "O7": [4.7, 2.61, 10.35], "O8": [5.0, 7.22, 8.99], "O9": [5.05, 10.96, 4.93], "O10": [4.13, 5.21, 5.41], "O11": [1.78, 2.2, 9.85], "O12": [7.24, 2.14, 0.61], "O13": [6.12, 8.64, 3.87], "O14": [2.3, 6.56, 7.61], "O15": [3.1, 6.68, 10.69], "O16": [1.21, -0.17, 0.06], "O17": [9.2, 5.9, 4.28], "O18": [11.85, 8.94, 10.78], "O19": [10.72, 2.73, 11.84], "O20": [6.11, 3.66, 3.48], "O21": [3.36, 7.73, 4.37], "O22": [10.75, 1.38, 3.61], "O23": [0.74, 7.41, 3.54], "O24": [1.09, 4.45, 0.43], "O25": [10.9, 8.22, 8.24], "O26": [6.83, 5.93, 4.72], "O27": [7.34, 10.65, 6.46], "O28": [9.76, 2.86, 9.66], "O29": [2.49, 4.42, 9.53], "O30": [5.36, 8.13, 11.57], "O31": [5.08, 6.54, 2.51], "O32": [4.83, 9.87, 7.11], "O33": [9.37, 0.71, 1.64], "O34": [8.5, 4.32, 6.14], "O35": [7.92, 8.31, 6.05], "O36": [9.06, 9.84, 4.25], "O37": [0.17, 4.16, 8.31], "O38": [1.68, 2.04, 1.8], "O39": [10.62, 2.53, 6.91], "O40": [9.73, 5.13, 11.0], "O41": [7.64, 4.14, 8.94], "O42": [5.32, 7.67, 6.09], "O43": [-1.21, 10.54, 10.7], "O44": [2.3, 7.06, 1.43], "O45": [9.37, 5.84, 7.84], "O46": [1.03, 5.11, 5.94], "O47": [9.27, 8.24, 10.52], "O48": [0.05, 4.51, 2.79], "O49": [8.17, 2.11, 7.61], "O50": [3.13, 0.96, 8.37], "O51": [4.05, 9.06, 2.14], "O52": [7.53, 6.54, 10.31], "O53": [1.52, 9.93, 2.88], "O54": [2.13, 5.14, 3.78], "O55": [3.35, 3.11, 3.4], "O56": [2.87, 3.1, 7.06], "O57": [10.34, 6.9, 1.13], "O58": [4.72, 1.64, 1.7], "O59": [1.23, 2.74, 4.7], "O60": [5.44, 5.37, 10.97], "O61": [3.26, 9.29, 9.56], "O62": [6.61, 10.23, 1.36], "O63": [3.38, 4.55, 1.39], "O64": [5.05, 10.72, 10.9], "O65": [4.38, 2.5, 5.35], "O66": [4.72, 4.62, 8.47], "O67": [7.19, 1.25, 9.94], "O68": [7.52, 7.62, 1.45], "O69": [7.94, 5.13, 1.75], "O70": [11.21, 10.17, 6.13], "O71": [0.66, 6.06, 9.71], "O72": [6.82, 1.14, 3.43], "O73": [8.72, 3.01, 3.49], "O74": [9.09, 10.19, 8.16], "O75": [5.35, 1.66, 7.69], "Ta76": [2.46, 8.34, 2.86], "Ta77": [4.45, 6.31, 12.17], "Ta78": [7.82, 4.61, 3.48], "Ta79": [5.12, 9.08, 9.89], "Ta80": [0.24, 5.82, 4.24], "Ta81": [0.33, 6.09, 7.58], "Ta82": [2.77, 3.79, 5.21], "Ta83": [5.98, 8.61, 1.94], "Ta84": [0.95, 6.64, -0.04], "Ta85": [8.39, 6.34, 6.15], "Ta86": [1.78, 3.88, 2.24], "Ta87": [0.42, 0.71, 1.55], "Ta88": [5.6, 1.16, 0.05], "Ta89": [11.29, 4.23, 10.46], "Ta90": [8.83, 1.56, -0.27], "Ta91": [9.37, 9.85, 6.15], "Ta92": [8.78, 6.74, 11.74], "Ta93": [8.68, 1.03, 3.46], "Ta94": [0.26, 1.14, 5.36], "Ta95": [10.26, 9.46, 9.58], "Ta96": [5.11, 2.06, 3.51], "Ta97": [3.45, 2.87, 8.94], "Ta98": [7.32, 11.47, 8.37], "Ta99": [3.45, 6.04, 8.92], "Ta100": [6.5, 5.53, 9.11], "Ta101": [6.09, 9.38, 5.7], "Ta102": [3.84, 0.93, 6.44], "Ta103": [4.97, 6.63, 4.59], "Ta104": [2.15, 10.82, 9.91], "Ta105": [9.28, 3.69, 7.79], "Au106": [1.64, 8.54, 8.18]}}, "gap_in_hse06_ev": 4.84, "gap_in_r2scan_ev": 3.73, "levels": [{"charges": "+3/+2", "above_valence_edge_in_hse06_ev": 1.59, "below_conduction_edge_in_hse06_ev": 3.25, "above_valence_edge_in_r2scan_ev": 0.95}, {"charges": "+2/+1", "above_valence_edge_in_hse06_ev": 1.5, "below_conduction_edge_in_hse06_ev": 3.34, "above_valence_edge_in_r2scan_ev": 0.83}, {"charges": "+1/0", "above_valence_edge_in_hse06_ev": 4.67, "below_conduction_edge_in_hse06_ev": 0.18, "above_valence_edge_in_r2scan_ev": 3.75}, {"charges": "0/−1", "above_valence_edge_in_hse06_ev": 2.87, "below_conduction_edge_in_hse06_ev": 1.97, "above_valence_edge_in_r2scan_ev": 1.95}, {"charges": "+3/+1", "above_valence_edge_in_hse06_ev": 1.55, "below_conduction_edge_in_hse06_ev": 3.3, "above_valence_edge_in_r2scan_ev": 0.89}, {"charges": "+1/−1", "above_valence_edge_in_hse06_ev": 3.77, "below_conduction_edge_in_hse06_ev": 1.07, "above_valence_edge_in_r2scan_ev": 2.85}], "vertical_levels": [{"from_charge": "+3", "to_charge": "+2", "above_valence_edge_in_hse06_ev": 3.03, "below_conduction_edge_in_hse06_ev": 1.81}, {"from_charge": "+2", "to_charge": "+3", "above_valence_edge_in_hse06_ev": 0.2, "below_conduction_edge_in_hse06_ev": 4.65}, {"from_charge": "+2", "to_charge": "+1", "above_valence_edge_in_hse06_ev": 3.22, "below_conduction_edge_in_hse06_ev": 1.62}, {"from_charge": "+1", "to_charge": "+2", "above_valence_edge_in_hse06_ev": 0.08, "below_conduction_edge_in_hse06_ev": 4.76}, {"from_charge": "0", "to_charge": "+1", "above_valence_edge_in_hse06_ev": 2.88, "below_conduction_edge_in_hse06_ev": 1.97}, {"from_charge": "0", "to_charge": "−1", "above_valence_edge_in_hse06_ev": 4.81, "below_conduction_edge_in_hse06_ev": 0.04}, {"from_charge": "−1", "to_charge": "0", "above_valence_edge_in_hse06_ev": 1.71, "below_conduction_edge_in_hse06_ev": 3.14}], "u_by_charge_in_hse06_ev": {"+2": -0.09, "+1": 3.17, "0": -1.79}, "states_in_hse06": [{"charge": "+3", "unpaired_electrons": 0, "carriers": "on or beside the defect", "lowest_of_the_charges_tried_at_fermi_levels": "below 1.55 eV", "formation_energy_in_r2scan_ev": -2.36, "correction_included_in_hse06_ev": 1.61, "bonds_of_the_added_Au": "O at 1.94, O at 2.04, O at 2.05, O at 2.10 Å", "unpaired_electrons_tried_in_either_method": [0, 2], "starts": {"HSE06": 1, "r²SCAN": 19}, "largest_force_ev_per_angstrom": 0.044, "relaxed_positions_of_atoms_that_moved_over_0.15_angstrom": {"O1": [9.25, 0.89, 5.4], "O5": [-0.93, 7.32, 5.64], "O6": [0.99, 10.42, 8.92], "O7": [4.66, 2.71, 10.17], "O8": [5.26, 7.35, 9.0], "O9": [5.06, 11.09, 5.08], "O11": [1.9, 3.21, 10.03], "O12": [7.11, 2.15, 0.53], "O13": [6.02, 8.77, 3.94], "O14": [2.34, 7.44, 7.41], "O15": [3.14, 6.5, 10.57], "O16": [1.32, 0.1, -0.13], "O17": [9.24, 5.82, 4.4], "O18": [11.98, 8.85, 10.81], "O25": [10.89, 8.06, 8.33], "O28": [9.61, 2.9, 9.74], "O29": [2.37, 5.12, 8.27], "O32": [4.36, 9.82, 7.04], "O34": [8.31, 4.32, 6.15], "O35": [7.71, 8.29, 6.0], "O37": [-0.01, 4.11, 8.42], "O40": [9.54, 5.21, 11.18], "O43": [-1.17, 10.58, 10.55], "O45": [9.59, 5.87, 7.54], "O46": [1.0, 5.33, 5.97], "O47": [9.37, 8.32, 10.64], "O50": [3.0, 1.25, 8.51], "O52": [7.56, 6.71, 10.39], "O53": [1.41, 9.83, 2.62], "O56": [3.01, 3.01, 7.0], "O59": [1.29, 2.71, 4.85], "O60": [5.62, 5.37, 11.13], "O61": [3.41, 8.96, 9.46], "O62": [6.39, 10.22, 1.12], "O64": [4.7, 10.76, 10.75], "O65": [4.49, 2.64, 5.31], "O66": [4.66, 4.95, 8.69], "O68": [7.5, 7.74, 1.58], "O69": [7.99, 5.26, 1.94], "O70": [11.42, 10.08, 6.22], "O71": [0.61, 5.95, 9.83], "O74": [9.22, 10.07, 8.09], "O75": [5.48, 1.29, 7.55], "Ta79": [5.28, 9.09, 10.03], "Ta81": [0.51, 5.97, 7.78], "Ta88": [5.48, 1.26, -0.08], "Ta89": [10.97, 4.25, 10.57], "Ta91": [9.38, 9.5, 6.03], "Ta92": [8.75, 6.9, 11.87], "Ta95": [10.43, 9.41, 9.61], "Ta97": [3.32, 3.35, 8.93], "Ta98": [7.59, 11.28, 8.34], "Ta99": [3.51, 6.65, 8.72], "Ta100": [6.55, 5.63, 9.24], "Ta102": [3.94, 1.21, 6.54], "Ta104": [2.49, 10.61, 9.91], "Au106": [2.35, 9.35, 6.66]}}, {"charge": "+2", "unpaired_electrons": 1, "carriers": "on or beside the defect", "formation_energy_in_r2scan_ev": -1.42, "correction_included_in_hse06_ev": 0.96, "bonds_of_the_added_Au": "O at 2.07, O at 2.08, O at 2.17 Å", "atoms_with_most_spin": [{"atom": "Au106", "spin": 0.57}, {"atom": "O70", "spin": 0.16, "from_the_added_atom_angstrom": 2.2, "bonds": "Ta at 2.01, Ta at 2.09, Au at 2.17 Å"}, {"atom": "O4", "spin": 0.1, "from_the_added_atom_angstrom": 2.1, "bonds": "Ta at 2.04, Ta at 2.05, Au at 2.07 Å"}], "other_minima": [{"uncorrected_energy_over_this_in_hse06_ev": 0.12, "unpaired_electrons": 1}], "unpaired_electrons_tried_in_either_method": [1], "starts": {"HSE06": 2, "r²SCAN": 16}, "largest_force_ev_per_angstrom": 0.049, "relaxed_positions_of_atoms_that_moved_over_0.15_angstrom": {"O1": [9.22, 0.96, 5.38], "O2": [6.79, 9.6, 9.11], "O3": [7.07, 6.27, 7.53], "O5": [-0.95, 7.33, 5.61], "O6": [0.88, 10.45, 8.86], "O7": [4.66, 2.68, 10.23], "O8": [5.26, 7.29, 9.0], "O11": [1.89, 3.11, 10.05], "O14": [2.29, 7.24, 7.5], "O15": [3.15, 6.48, 10.56], "O16": [1.31, 0.07, -0.13], "O17": [9.26, 5.8, 4.41], "O18": [12.01, 8.88, 10.75], "O25": [10.88, 8.03, 8.31], "O29": [2.39, 4.97, 8.32], "O32": [4.68, 9.89, 7.13], "O34": [8.33, 4.31, 6.15], "O35": [7.71, 8.3, 6.05], "O37": [-0.01, 4.09, 8.44], "O40": [9.56, 5.2, 11.2], "O45": [9.62, 5.86, 7.51], "O46": [1.01, 5.29, 5.97], "O50": [2.99, 1.16, 8.57], "O52": [7.58, 6.67, 10.39], "O53": [1.43, 9.84, 2.64], "O56": [2.98, 2.92, 7.0], "O59": [1.31, 2.7, 4.82], "O60": [5.63, 5.35, 11.13], "O61": [3.41, 8.99, 9.43], "O62": [6.45, 10.24, 1.24], "O64": [4.85, 10.74, 10.79], "O66": [4.7, 4.85, 8.69], "O68": [7.51, 7.73, 1.56], "O69": [7.99, 5.27, 1.93], "O71": [0.63, 5.94, 9.83], "O74": [9.2, 10.08, 8.08], "O75": [5.46, 1.43, 7.6], "Ta79": [5.28, 9.09, 9.97], "Ta81": [0.55, 5.94, 7.79], "Ta88": [5.51, 1.23, -0.05], "Ta89": [10.99, 4.22, 10.59], "Ta91": [9.37, 9.56, 6.03], "Ta92": [8.76, 6.89, 11.86], "Ta97": [3.31, 3.22, 8.94], "Ta98": [7.5, 11.34, 8.34], "Ta99": [3.54, 6.49, 8.72], "Ta102": [3.93, 1.12, 6.51], "Ta104": [2.37, 10.54, 9.89], "Au106": [2.27, 9.16, 6.71]}}, {"charge": "+1", "unpaired_electrons": 0, "carriers": "on or beside the defect", "lowest_of_the_charges_tried_at_fermi_levels": "above 1.55 eV and below 3.77 eV", "formation_energy_in_r2scan_ev": -0.59, "correction_included_in_hse06_ev": 0.4, "bonds_of_the_added_Au": "O at 2.03, O at 2.06 Å", "unpaired_electrons_tried_in_either_method": [0, 2], "starts": {"HSE06": 1, "r²SCAN": 19}, "largest_force_ev_per_angstrom": 0.013, "relaxed_positions_of_atoms_that_moved_over_0.15_angstrom": {"O1": [9.22, 1.0, 5.45], "O53": [1.38, 9.81, 2.67], "Au106": [1.96, 8.7, 5.59]}}, {"charge": "0", "unpaired_electrons": 1, "carriers": "on or beside the defect", "formation_energy_in_r2scan_ev": 3.16, "bonds_of_the_added_Au": "O at 2.31, Ta at 2.81 Å", "atoms_with_most_spin": [{"atom": "Au106", "spin": 0.44}, {"atom": "Ta81", "spin": 0.14, "from_the_added_atom_angstrom": 2.8, "bonds": "O at 1.93, O at 2.01, O at 2.03, O at 2.09, O at 2.10, O at 2.17, O at 2.27, Au at 2.81 Å"}], "other_minima": [{"uncorrected_energy_over_this_in_hse06_ev": -0.31, "unpaired_electrons": 1, "carriers": "some trapped elsewhere in the film"}], "unpaired_electrons_tried_in_either_method": [1], "starts": {"HSE06": 2, "r²SCAN": 20}, "largest_force_ev_per_angstrom": 0.024, "relaxed_positions_of_atoms_that_moved_over_0.15_angstrom": {"O5": [-0.79, 7.02, 5.78], "O14": [2.5, 6.01, 7.38], "O15": [3.22, 6.62, 10.83], "O25": [10.67, 8.21, 8.28], "O29": [2.49, 4.25, 9.66], "O40": [9.95, 5.33, 10.84], "O44": [2.15, 7.3, 1.37], "O46": [0.79, 5.08, 5.88], "O53": [1.68, 10.1, 2.94], "O60": [5.61, 5.19, 11.09], "O63": [3.38, 4.74, 1.52], "O66": [4.69, 4.56, 8.63], "O71": [1.23, 6.34, 9.44], "Ta77": [4.66, 6.27, 12.14], "Ta81": [0.42, 6.2, 7.51], "Ta99": [3.34, 5.92, 8.99], "Au106": [1.9, 8.31, 6.41]}}, {"charge": "−1", "unpaired_electrons": 0, "carriers": "on or beside the defect", "lowest_of_the_charges_tried_at_fermi_levels": "above 3.77 eV", "formation_energy_in_r2scan_ev": 5.11, "correction_included_in_hse06_ev": -0.28, "bonds_of_the_added_Au": "Ta at 2.73, Ta at 2.77 Å", "unpaired_electrons_tried_in_either_method": [0], "starts": {"HSE06": 1, "r²SCAN": 22}, "largest_force_ev_per_angstrom": 0.018, "relaxed_positions_of_atoms_that_moved_over_0.15_angstrom": {"O4": [2.39, 11.18, 6.31], "O5": [-0.92, 7.26, 5.71], "O10": [4.27, 5.13, 5.17], "O14": [2.4, 5.18, 7.11], "O15": [3.23, 6.49, 10.67], "O21": [3.36, 7.69, 4.18], "O23": [0.77, 7.54, 3.45], "O25": [10.61, 8.12, 8.32], "O29": [2.41, 4.25, 9.58], "O35": [7.73, 8.29, 6.03], "O40": [9.95, 5.36, 10.8], "O44": [2.23, 7.23, 1.27], "O46": [0.34, 5.13, 5.81], "O47": [9.16, 8.4, 10.59], "O48": [0.09, 4.64, 2.69], "O50": [3.17, 0.81, 8.54], "O53": [1.69, 10.12, 2.97], "O54": [2.01, 5.14, 4.0], "O56": [2.97, 2.78, 7.17], "O57": [10.43, 6.95, 0.98], "O59": [1.37, 2.71, 4.97], "O60": [5.63, 5.2, 11.06], "O61": [3.27, 9.23, 9.76], "O63": [3.38, 4.73, 1.51], "O64": [5.21, 10.6, 10.92], "O66": [4.63, 4.59, 8.59], "O69": [8.06, 5.11, 1.62], "O71": [1.23, 6.26, 9.33], "O72": [6.82, 1.23, 3.58], "Ta77": [4.6, 6.27, 12.03], "Ta80": [0.14, 5.94, 4.11], "Ta82": [2.79, 3.85, 5.47], "Ta84": [1.07, 6.62, -0.14], "Ta86": [1.87, 3.98, 2.33], "Ta91": [9.36, 9.66, 6.11], "Ta97": [3.43, 2.75, 9.07], "Ta99": [3.23, 5.98, 8.7], "Au106": [2.31, 7.98, 7.09]}}]}